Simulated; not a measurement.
{"formula": "GaMo4S8", "space_group": "F-43m", "property": "relaxed structure and ground state", "method": {"name": "BEEF-vdW", "program": "VASP 6.6.1", "in_general": "The crystal is relaxed with density functional theory in VASP, a plane-wave PAW code, using BEEF-vdW, a nonlocal van der Waals functional that was trained on molecules, solids and surfaces, with spin. DFT starts from a learned potential's guess (PET-MAD or PET-OMat) where that lies near the starting structure, and from the starting structure too where the guess goes far. A few collinear magnetic orders are tried wherever a moment survives, and the relaxation keeps the starting symmetry unless such an order lowers it. All this is at 0 K, for perfectly ordered crystals, without zero-point energy, spin–orbit coupling or a Hubbard U. VASP gives the energies, forces and stresses, and our own optimiser moves the atoms and the cell, with the stress corrected for the finite cutoff.", "caveats": ["The ground state's runs didn't search the filling of the open d or f shell, so a state of lower energy, perhaps with a gap, may have been missed."]}, "caution": "Some of these results are doubtful; see the notes after them.", "structure": {"cell": {"a": 9.859}, "sites": [["Ga", "4a", 0, 0, 0], ["Mo", "16e", 0.3983, 0.3983, 0.3983], ["S", "16e", 0.1356, 0.1356, 0.1356], ["S", "16e", 0.6329, 0.6329, 0.6329]], "relaxed_in": "BEEF-vdW", "starting_structure": "a measured one from the Crystallography Open Database", "before_relaxation": {"space_group": "F-43m", "cell": {"a": 9.74}, "sites": [["Ga", "4a", 0, 0, 0], ["Mo", "16e", 0.3974, 0.3974, 0.3974], ["S", "16e", 0.135, 0.135, 0.135], ["S", "16e", 0.6343, 0.6343, 0.6343]]}}, "values": {"volume_Å3_per_atom": 18.43, "density_g_per_cm3": 4.92, "formation_energy_eV_per_atom": -0.771, "band_gap_eV": 0.0, "magnetic_order": "ferromagnetic", "net_spin_moment_μB_per_formula_unit": 1.0, "largest_atomic_spin_moment_μB": 0.17}, "measured": ["Measured at an unlisted temperature: a = 9.740 Å (Journal of Solid State Chemistry, 1984; COD 1008242). The relaxed volume is 3.7% larger. In the measured cell, the relaxed fractional coordinates put every atom within 0.03 Å of its measured place."], "notes_on_the_results": {"notes": ["Relaxed GaMo₄S₈: space group F-43m, 13 atoms in the primitive cell, 18.43 Å³ per atom, 4.92 g/cm³", "Neighbours: Ga has 4 S at 2.32 Å [GaS₄ tetrahedron]. Mo has 6 S (3 at 2.35 and 3 at 2.63 Å) and 3 Mo at 2.83 Å [MoS₆ octahedron, uneven bonds, angles 75 to 104°]. S1 has 1 Ga at 2.32 Å and 3 Mo at 2.63 Å. S2 has 3 Mo at 2.35 Å.", "Formation energy: −0.771 eV per atom, from α-Ga (space group Cmce), bcc Mo (space group Im-3m) and orthorhombic S₈ (space group Fddd).", "Magnetism: undecided, since the lowest states are too close to rank with confidence. One has opposed spins and no net moment, and the results here are for another, which is ferromagnetic, with a net moment of 1.00 μB per formula unit (μ₀M = 0.049 T). The moments within atomic spheres, whose radii are about 0.4 of each atom's shortest bond and so grow with it, are Mo 0.17 μB.", "No state is clearly lower than this one, of those found from 18 collinear starts. On one structure close to the final one, rougher runs with fewer k-points give the states these energies in meV per Mo, by the share of Mo–Mo pairs that are opposed: parallel, 0; all at 4.15 Å, +2.0. With each relaxed and with the full k-points, the best other state lies 1.9 meV per Mo higher. One rougher run, whose opposed spins are slight within the atomic spheres, ended 2.0 meV per Mo above parallel spins, and isn't counted among the other states.", "The starting symmetry leaves electrons in a partly filled degenerate level, so strains that split it were tried too, and led to this state.", "That distortion strains the crystal by up to 0.3% and shifts atoms by up to 0.03 Å, which is averaged out in the structure above. Before that averaging, Mo has 6 S at 2.34 to 2.65 Å.", "Band gap (BEEF-vdW): none, so it is a metal. Its Fermi level lies about 0.2 eV below a gap of about 0.9 eV, with 1 hole between them for every 13 atoms. The density of states at the Fermi level, averaged over about 0.1 eV, is 0.47 per eV per atom. Its spin polarisation is 84%, in favour of the minority spin. It is a half-metal: the majority spin has a gap of 1.18 eV, with the Fermi level 0.11 eV above the gap's lower edge. But the average reaches an edge of that gap, so the polarisation isn't a half-metal's 100% in the other spin, and the crystal may only be near one."]}, "run_times": {"this_calculation": ["VASP, BEEF-vdW single point, 20 runs (13 atoms): from 36 s (5×5×5 k-mesh, light settings) to 3.9 min (128 k-points, spin-polarised, light settings) on 16 vCPUs, summing to 45 min.", "VASP, BEEF-vdW single point, 7 runs (26 atoms, spin-polarised): from 2.8 min to 7.6 min (both of those: 64 k-points, light settings) on 32 vCPUs, summing to 38 min.", "The learned potential PET-OMat, finite-difference Hessian to precondition DFT's relaxation, 4 runs (13 atoms): 8 to 12 s each on 4 vCPUs (AMD EPYC), summing to 43 s.", "VASP, BEEF-vdW relaxation, 4 runs (13 atoms, spin-polarised): from 4.6 min (5×5×5 k-mesh, 3 steps) to 14 min (5×5×5 k-mesh, 6 steps) on 16 vCPUs, summing to 41 min.", "VASP, BEEF-vdW single point with band energies (13 atoms, 192 k-points, bands at 77 k-points, spin-polarised): 6.8 min on 16 vCPUs (AMD EPYC).", "Together these used 45 vCPU-hours."]}}